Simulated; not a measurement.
{"formula": "La5GaTe8", "space_group": "I-4", "property": "refractive index and optical absorption", "method": {"name": "r²SCAN+rVV10 by independent particles, moved to HSE06's gap, without excitons, local fields, phonons or spin–orbit coupling", "program": "dft", "known_error": "In our tests on 54 crystals with direct gaps over 1.2 eV, it missed the refractive index measured below the gap by 3% on average, while Abbe numbers were about a quarter too high, and absorption near the edge was often only half the measured."}, "notes": ["If p, d or f levels of Te form a band edge, spin–orbit coupling mixes them, which can brighten a weak or forbidden transition, though not one that parity forbids, and can shrink the spread between polarisations. r²SCAN+rVV10 misplaces the f levels of La, so the transitions from or to them are unreliable.", "The onsets share the error of HSE06's gap. In our tests on 150 semiconductors to which it gave 1 to 4 eV, HSE06 missed the measured gap by 0.3 eV on average, and was up to about 1 eV too narrow in ionic ones.", "The remaining notes are on the crystal's structure and ground state.", "Without spin–orbit coupling, a narrow gap in r²SCAN+rVV10 of a compound of Sb, Te, Hg or Tl can be too wide as well as too narrow."], "caution": "Some of these results are doubtful; see the notes after them.", "values": {"refractive_index_at_long_wavelengths": 3.3, "electronic_permittivity": 10.9, "refractive_index_at_589_nm": 4.34, "refractive_index_at_589_nm_by_polarisation": {"across c": 4.4, "along c": 4.21}, "birefringence_at_long_wavelengths": 0.055, "birefringence_at_589_nm": 0.188, "abbe_number": null, "onset_of_direct_absorption_at_1_per_μm_eV": 1.88, "onset_above_band_gap_eV": 0.47, "onset_of_direct_absorption_at_10_per_μm_eV": 2.11, "direct_absorption_at_589_nm_per_μm": 9.7, "efficiency_of_an_ideal_solar_cell_0.5_μm_thick_by_direct_absorption_percent": 18.2}, "structure": {"cell": {"a": 9.654, "c": 9.678}, "sites": [["La", "2a", 0, 0, 0], ["La", "8g", 0.128, 0.2475, 0.6217], ["Ga", "2c", 0, 0.5, 0.25], ["Te", "8g", 0.0749, 0.1751, 0.2967], ["Te", "8g", 0.0757, 0.3232, 0.9432]], "relaxed_in": "r²SCAN+rVV10", "starting_structure": "a guess, made by putting other elements into another crystal's structure, and relaxing or resizing it with learned potentials"}, "ground_state": {"method": "r²SCAN+rVV10", "program": "dft", "energy_above_hull_meV_per_atom": 31, "magnetic_order": "none"}, "notes_on_the_results": {"notes": ["Every transition is moved up by 0.28 eV, which makes the least direct gap 1.77 eV, as in HSE06. The band gap in HSE06 is 1.41 eV, and without phonons nothing is absorbed between the two.", "The transition across r²SCAN+rVV10's least direct gap, at Γ, is weak: its Kane energy 2|p|²/m is 0.69 eV, as a mean over polarisations (1.0 across c and 0.00 along c). That is summed over the 2 transitions within about 0.03 eV of the lowest. The first transition at that point whose mean Kane energy is 1 eV or more lies 0.32 eV higher.", "Some polarisation reaches 1 per μm at 1.85 eV, and at 1.97 eV all of them do, a spread of 0.12 eV. By axis, it is first reached at 1.85 eV across c and 1.97 eV along c.", "Up to 9 eV, the mean ε₂, smoothed by 0.1 eV, has a peak of 17 at 3.9 eV.", "Light of 589 nm lies above the direct gap, so the index there is the real part of a complex one, which we haven't tested and which can change fast with the wavelength. The mean index rises by 0.3700 from 656 to 486 nm, for an Abbe number of 9.0, which doesn't count, since the crystal absorbs at or near those wavelengths.", "Sunlight (AM1.5G) offers 32.4 mA/cm² above the band gap of 1.41 eV, of which a film 500 nm thick on a mirror, with no reflection at its front, absorbs 18.0 by direct transitions. With only the radiative loss of a perfect absorber with that gap, a film's efficiency would be 18.2%. With so indirect a gap a real film also absorbs with a phonon's help, as silicon does, and could be far more efficient.", "Spin–orbit coupling, which is left out, narrows the least direct gap by 0.28 eV, and may move the onsets by as much. The absorption at 589 nm could then be much stronger."]}, "run_times": {"this_property": ["HSE06 single point with band energies (14 atoms, 32 k-points, bands at 2 k-points): 54 s on 16 vCPUs (AMD EPYC).", "r²SCAN+rVV10 single point with independent-particle optics (14 atoms, 32 k-points, 236 bands, k·p interpolation between the k-points): 2.3 min on 4 vCPUs (AMD EPYC).", "r²SCAN+rVV10 single point with independent-particle optics (14 atoms, 32 k-points, 1 k-point for the optics, 83 empty bands): 67 s on 4 vCPUs (AMD EPYC).", "Together these used 28 vCPU-minutes."]}}